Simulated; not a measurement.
{"formula": "Mg2FeIrO6", "space_group": "R3", "property": "Bader charges", "method": {"name": "r²SCAN+U (U = 2.5 eV on Fe), with Bader's analysis of the density", "program": "our DFT code", "known_error": "In our tests on over 100 crystals, our DFT code's and VASP's mean charges of an element differed by 0.01 e in the median, and by about 0.3 e at most, in perchlorates, where our DFT code's match a calculation with all the electrons."}, "notes": ["Sites are numbered by element in the order of the structure's list, and are given only where an element's atoms differ by 0.05 e or more.", "A range is over the atoms of one site, which the magnetic order or its distortion makes unlike.", "A Bader charge is not an oxidation state: in a salt it's usually smaller, and in an alloy it also counts how the atoms share the space.", "Our own script averages the atoms' charges, and gives any maximum of the density on a bond between two like atoms of a non-metal or metalloid to those atoms.", "Electrons between the atoms, as in an electride, count as an atom's unless the density has a maximum there.", "The values leave out spin–orbit coupling.", "The remaining notes are on the crystal's structure and ground state.", "The magnetic orders were compared without spin–orbit coupling, which is strong on Ir, and can change which is lowest.", "r²SCAN+U can choose the wrong magnetic order, or give one to a crystal that really has none."], "caution": "The crystal's structure or ground state is in some doubt; see the notes after the results.", "structure": {"cell": {"a": 5.106, "c": 13.697}, "sites": [["Mg", "3a", 0, 0, 0], ["Mg", "3a", 0, 0, 0.4951], ["Fe", "3a", 0, 0, 0.2091], ["Ir", "3a", 0, 0, 0.6997], ["O", "9b", 0.0382, 0.3471, 0.7714], ["O", "9b", 0.0396, 0.6816, 0.2732]], "relaxed_in": "r²SCAN+U (U = 2.5 eV on Fe)", "starting_structure": "a calculated one from the Alexandria database"}, "values": {"mean_charges_e": {"Mg": 1.76, "Fe": 1.92, "Ir": 2.02, "O": -1.24}, "charges_of_unlike_sites_e": {"O1": {"from": -1.25, "to": -1.18}, "O2": -1.26}, "mean_basin_volumes_Å3": {"Mg": 4.6, "Fe": 7.8, "Ir": 11.4, "O": 12.5}}, "ground_state": {"method": "r²SCAN+U", "program": "our DFT code", "energy_above_hull_meV_per_atom": 64, "magnetic_order": "ferrimagnetic", "kind_of_order_is_decided_in_this_method": false}, "notes_on_the_results": {"notes": ["The remaining notes are on the crystal's structure and ground state.", "The magnetic order is undecided, since the states that were compared may fill their orbitals differently.", "A distortion to a lower symmetry strains the crystal by up to 0.6% and shifts atoms by up to 0.04 Å, which is averaged out in the structure that is given.", "The crystal comes out as a metal with its U, which suits insulators: a U favours moments, and an order of charges or orbitals that would open a gap can be missed."]}, "run_times": {"this_property": ["Our DFT code, r²SCAN+U single point with Bader charges (10 atoms, 900 k-points, spin-polarised): 95 s on 16 vCPUs (AMD EPYC)."]}}